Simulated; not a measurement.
{"formula": "Cs2CaMgBi2", "space_group": "P-4m2", "property": "refractive index and optical absorption", "method": {"name": "r²SCAN+rVV10 by independent particles, moved to HSE06's gap, without excitons, local fields, phonons or spin–orbit coupling", "program": "dft", "known_error": "In our tests on 54 crystals with direct gaps over 1.2 eV, it missed the refractive index measured below the gap by 3% on average, while Abbe numbers were about a quarter too high, and absorption near the edge was often only half the measured."}, "notes": ["If p, d or f levels of Bi form a band edge, spin–orbit coupling mixes them, which can shrink the spread between polarisations.", "The onsets share the error of HSE06's gap. In our tests on 56 compounds of Tl, Pb or Bi, HSE06 without spin–orbit coupling missed the measured gap by 0.5 eV on average, and was usually too wide.", "The remaining notes are on the crystal's structure and ground state.", "Without spin–orbit coupling, the gap in r²SCAN+rVV10 of a compound of Pb, Bi or Po can be far wider than the real one, as it is in PbTe and Bi₂Te₃.", "With spin–orbit coupling a gap in r²SCAN+rVV10 is usually too narrow, so it needn't be nearer the real one than the gap without."], "caution": "Some of these results are doubtful; see the notes after them.", "structure": {"cell": {"a": 5.222, "c": 8.988}, "sites": [["Cs", "2g", 0, 0.5, 0.3603], ["Ca", "1a", 0, 0, 0], ["Mg", "1b", 0.5, 0.5, 0], ["Bi", "2g", 0, 0.5, 0.8089]], "relaxed_in": "r²SCAN+rVV10", "starting_structure": "a calculated one from the Open Quantum Materials Database"}, "values": {"refractive_index_at_long_wavelengths": 2.79, "electronic_permittivity": 7.76, "refractive_index_at_589_nm": 3.48, "refractive_index_at_589_nm_by_polarisation": {"across c": 3.54, "along c": 3.36}, "birefringence_at_long_wavelengths": 0.065, "birefringence_at_589_nm": 0.181, "abbe_number": null, "onset_of_direct_absorption_at_1_per_μm_eV": 1.4, "onset_above_band_gap_eV": 0.17, "onset_of_direct_absorption_at_10_per_μm_eV": 2.27, "direct_absorption_at_589_nm_per_μm": 5.9, "efficiency_of_an_ideal_solar_cell_0.5_μm_thick_by_direct_absorption_percent": 27.2}, "ground_state": {"method": "r²SCAN+rVV10", "program": "dft", "energy_above_hull_meV_per_atom": 1, "magnetic_order": "none"}, "notes_on_the_results": {"notes": ["Every transition is moved up by 0.13 eV, which makes the least direct gap 1.33 eV, as in HSE06. The band gap in HSE06 is 1.23 eV, and without phonons nothing is absorbed between the two.", "The transition across r²SCAN+rVV10's least direct gap, at Γ, is allowed: its Kane energy 2|p|²/m is 4.16 eV, as a mean over polarisations (6.2 across c and 0.00 along c). That is summed over the 2 transitions within about 0.03 eV of the lowest.", "Some polarisation reaches 1 per μm at 1.36 eV, and at 1.66 eV all of them do, a spread of 0.30 eV. By axis, it is first reached at 1.36 eV across c and 1.66 eV along c.", "Up to 8 eV, the mean ε₂, smoothed by 0.1 eV, has peaks of 15 at 3.5 eV and 2.6 at 6.9 eV.", "Light of 589 nm lies above the direct gap, so the index there is the real part of a complex one, which we haven't tested and which can change fast with the wavelength. The mean index rises by 0.3602 from 656 to 486 nm, for an Abbe number of 6.9, which doesn't count, since the crystal absorbs at or near those wavelengths.", "Sunlight (AM1.5G) offers 38.7 mA/cm² above the band gap of 1.23 eV, of which a film 500 nm thick on a mirror, with no reflection at its front, absorbs 31.9 by direct transitions. With only the radiative loss of a perfect absorber with that gap, a film's efficiency would be 27.2%.", "Spin–orbit coupling, which is left out, narrows the least direct gap by 0.51 eV, and may move the onsets by as much. The absorption at 589 nm could then be much stronger. A solar cell's efficiency could be far from this one."]}, "run_times": {"this_property": ["HSE06 single point with band energies (6 atoms, 75 k-points, bands at 5 k-points): 15 s on 16 vCPUs (AMD EPYC).", "r²SCAN+rVV10 single point with independent-particle optics (6 atoms, 64 k-points, 81 bands, k·p interpolation between the k-points): 35 s on 4 vCPUs (AMD EPYC).", "r²SCAN+rVV10 single point with independent-particle optics (6 atoms, 64 k-points, 1 k-point for the optics, 17 empty bands): 14 s on 4 vCPUs (AMD EPYC).", "Together these used 7.3 vCPU-minutes."]}}